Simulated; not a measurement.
{"material": "amorphous Al₆₇Si₁₇La₁₆ oxide", "family": "amorphous high-κ oxides", "design": {"base": "Al", "second": "Si", "second_percent": 17, "third": "La", "third_percent": 16, "fourth": null, "fourth_percent": 0, "nitrogen": 0}, "nominal_atomic_percent": {"Al": 25.92, "La": 6.19, "O": 61.32, "Si": 6.58}, "method": "One cell of this glass, which learned potentials quenched from the melt and DFT then relaxed. One cell's values scatter about the glass's. Springs kept the hot anions from pairing. So fast a quench leaves more disorder than a real glass has, and the composition may really crystallise or unmix. VASP then calculated the cells in r²SCAN+rVV10 at one k-point, without spin. A learned potential proposes how the ions follow a strain or a field, and directions in which it slides are pinned. That can leave one cell's modulus a fifth too high. The moduli are Voigt's averages, an upper bound. Neighbours are counted within 1.32 times the cation's usual distance to its three nearest anions, and their means are over the cations. The mean bond length averages each kind of bond's median. The formation energy is from the elements' crystals and molecules, with no correction. The electrons' responses are plain r²SCAN's. The spectrum is of independent electrons on a finer mesh, with the empty bands raised by HSE06's shift. Tauc's line is fitted where α is 30,000 to 200,000 per cm, and no gap is given where it ends well below the cells' lowest transitions. The index is at 633 nm, from ε∞ in a finite field, with that spectrum's dispersion.", "check_against_measurements": {"summary": "Against measurements on dense films and bulk glasses of oxides and oxynitrides, this method's mean error, and its root-mean-square error in a change, were: density 1% low and 5% (45 cases); Young's modulus 18% low and 21% (29 cases); index 1% high and 3% (34 cases); dielectric constant κ 3% low and 37% (76 cases); Tauc gap 13% low and 23% (31 cases, and 1 with no value). Over amorphous materials of all sorts, they were 1% high and 2% for 50 bond lengths, and 1% high and 13% for 53 coordination numbers. No formation energy or thermal conductivity was compared.", "properties": {"density": {"bar": "met", "least_change_taken_as_resolved": "12%"}, "Young's modulus": {"bar": "missed, with an error in a change of 21% (23% among films), against a bar of 11% and 64% for predicting no change", "least_change_taken_as_resolved": "26%"}, "refractive index": {"bar": "missed, with an error in a change of 4.1% among films, against a bar of 3.5% and 19% for predicting no change", "least_change_taken_as_resolved": "7%"}, "dielectric constant κ": {"bar": "missed, with an error in a change of 37% (45% among films), against a bar of 15% and 90% for predicting no change", "least_change_taken_as_resolved": "57%"}, "Tauc gap": {"bar": "missed, with an error in a change of 23%, against a bar of 9% and 39% for predicting no change", "least_change_taken_as_resolved": "26%"}, "mean bond length": {"bar": "missed, with an error in a change of 2.7% among films, against a bar of 2% and 22% for predicting no change", "least_change_taken_as_resolved": "4%"}, "mean coordination number": {"bar": "missed, with an error in a change of 13% (15% among films), against a bar of 10% and 69% for predicting no change", "least_change_taken_as_resolved": "17%"}}}, "atoms_in_the_cell": {"Al": 25, "La": 7, "O": 60, "Si": 6}, "density_g_per_cm3": 3.784, "youngs_modulus_gpa": 106.06, "mean_coordination": 4.895, "mean_bond_length_angstrom": 1.98, "formation_energy_ev_per_atom": -3.287, "static_dielectric_constant": 9.931, "refractive_index": 1.727, "tauc_gap_ev": 6.386, "bulk_modulus_gpa": 81.425, "shear_modulus_gpa": 41.336, "electronic_dielectric_constant": 2.936, "hse06_gap_between_levels_at_gamma_ev": 5.706, "failures": [], "structure_from_the_learned_potential": {"cubic_cell_side_angstrom": 10.734, "positions_angstrom": {"Al": [[7.609, 7.387, 3.232], [3.15, 3.955, 0.907], [5.895, 3.688, 0.041], [1.205, 3.409, 8.048], [7.557, 9.029, 0.735], [0.445, 4.804, 10.594], [7.147, 0.033, 5.606], [1.695, 1.731, 0.812], [4.171, 2.815, 7.598], [4.546, 1.054, 0.834], [5.7, 10.05, 2.949], [10.035, 3.013, 2.464], [2.773, 8.985, 3.198], [1.753, 7.594, 0.655], [1.034, 5.98, 6.471], [7.976, 4.395, 1.469], [6.991, 2.994, 6.37], [9.828, 7.713, 10.229], [7.656, 1.022, 0.932], [4.16, 0.079, 5.685], [2.903, 5.11, 3.927], [9.799, 10.012, 7.645], [8.9, 9.89, 3.258], [2.241, 2.411, 5.423], [9.992, 3.869, 5.736]], "La": [[4.944, 6.407, 1.62], [3.353, 6.418, 8.779], [5.31, 2.658, 3.603], [8.492, 5.179, 8.458], [6.487, 0.367, 8.622], [1.998, 10.72, 8.797], [10.554, 6.349, 3.084]], "O": [[4.549, 0.323, 3.972], [8.1, 5.872, 2.492], [4.427, 9.904, 1.268], [10.138, 0.186, 3.816], [8.494, 1.557, 10.066], [0.824, 3.086, 6.322], [4.707, 6.828, 6.303], [7.497, 4.384, 10.466], [2.625, 2.458, 8.411], [0.072, 7.728, 1.011], [5.628, 1.998, 10.458], [2.954, 9.801, 6.497], [10.354, 0.912, 8.187], [1.633, 3.45, 0.242], [4.125, 4.561, 7.317], [0.379, 9.671, 6.573], [2.774, 7.677, 2.05], [1.566, 5.099, 7.927], [1.539, 5.748, 4.776], [4.425, 6.005, 3.954], [3.169, 3.509, 4.476], [4.769, 7.682, 10.45], [8.585, 10.285, 1.584], [0.714, 1.905, 2.367], [8.246, 10.36, 6.924], [10.153, 6.013, 9.742], [5.658, 10.382, 6.443], [6.136, 4.389, 5.644], [6.1, 0.91, 2.019], [6.812, 10.335, 10.651], [9.155, 8.157, 3.482], [5.925, 2.572, 7.74], [6.126, 4.127, 1.805], [1.784, 7.501, 6.968], [10.124, 4.468, 1.353], [6.958, 1.753, 5.18], [4.398, 4.643, 10.548], [4.461, 8.596, 3.972], [2.486, 8.751, 10.256], [2.944, 0.829, 10.711], [8.629, 3.391, 6.759], [1.677, 8.542, 4.503], [1.896, 6.008, 10.601], [8.406, 2.582, 1.879], [1.72, 0.978, 4.686], [6.351, 5.782, 7.975], [6.63, 7.233, 4.629], [4.407, 10.036, 9.216], [0.373, 1.093, 10.562], [2.898, 5.044, 2.201], [10.077, 5.555, 6.317], [10.106, 8.953, 9.016], [1.818, 10.316, 2.499], [3.672, 2.425, 1.686], [7.279, 10.061, 4.011], [10.024, 3.827, 4.0], [10.5, 3.32, 9.187], [6.575, 8.416, 2.134], [3.726, 1.747, 6.241], [8.149, 7.688, 10.624]], "Si": [[5.046, 7.272, 4.763], [4.105, 9.164, 10.54], [0.898, 0.558, 3.396], [5.438, 5.372, 6.741], [10.009, 1.712, 9.556], [1.671, 8.884, 6.073]]}}, "structure_relaxed_by_dft": {"cubic_cell_side_angstrom": 10.679, "positions_angstrom": {"Al": [[7.692, 7.348, 3.205], [3.09, 4.03, 0.954], [5.89, 3.765, 0.097], [1.177, 3.349, 8.012], [7.553, 9.017, 0.661], [0.446, 4.791, 10.489], [7.086, 10.645, 5.572], [1.611, 1.747, 0.799], [4.106, 2.72, 7.523], [4.532, 1.101, 0.958], [5.637, 9.848, 2.947], [9.93, 3.001, 2.466], [2.917, 9.191, 3.153], [1.77, 7.604, 0.683], [1.021, 5.939, 6.519], [8.029, 4.453, 1.413], [6.959, 2.893, 6.414], [9.877, 7.751, 10.094], [7.446, 1.108, 0.89], [4.035, 0.003, 5.668], [2.866, 5.071, 3.952], [9.79, 9.967, 7.513], [8.822, 9.895, 3.189], [2.199, 2.373, 5.368], [9.911, 3.853, 5.726]], "La": [[4.864, 6.516, 1.667], [3.374, 6.378, 8.766], [5.345, 2.83, 3.592], [8.409, 5.283, 8.378], [6.457, 0.282, 8.574], [1.919, 10.612, 8.849], [10.617, 6.343, 3.036]], "O": [[4.132, 10.552, 3.885], [8.252, 5.903, 2.418], [4.379, 9.811, 1.325], [9.953, 0.358, 3.761], [8.399, 1.481, 9.935], [0.813, 3.092, 6.276], [4.757, 6.748, 6.249], [7.486, 4.426, 10.384], [2.574, 2.342, 8.323], [0.078, 7.744, 0.971], [5.82, 2.012, 10.651], [2.831, 9.82, 6.628], [10.318, 0.925, 8.07], [1.645, 3.443, 0.194], [4.024, 4.461, 7.227], [0.239, 9.481, 6.309], [2.785, 7.757, 2.064], [1.553, 5.045, 7.969], [1.533, 5.721, 4.83], [4.505, 5.737, 3.971], [3.12, 3.44, 4.389], [4.832, 7.687, 10.357], [8.485, 10.311, 1.524], [0.708, 1.972, 2.359], [8.174, 10.249, 6.903], [10.118, 6.026, 9.652], [5.572, 10.253, 6.348], [6.152, 4.315, 5.71], [5.978, 0.866, 2.196], [6.612, 10.276, 10.655], [9.205, 8.188, 3.444], [5.846, 2.472, 7.756], [6.159, 4.276, 1.834], [1.785, 7.461, 6.976], [10.08, 4.423, 1.303], [6.879, 1.688, 5.181], [4.368, 4.665, 10.54], [4.71, 8.272, 3.747], [2.529, 8.691, 10.196], [2.948, 0.878, 0.1], [8.579, 3.348, 6.784], [1.953, 8.532, 4.493], [1.898, 6.011, 10.576], [8.311, 2.607, 1.827], [1.627, 0.941, 4.678], [6.145, 5.682, 8.093], [6.775, 6.971, 4.609], [4.358, 10.076, 9.184], [0.322, 1.095, 10.489], [2.673, 5.111, 2.237], [10.008, 5.525, 6.354], [10.295, 9.004, 8.921], [1.653, 10.274, 2.429], [3.777, 2.573, 1.739], [7.203, 9.92, 3.992], [9.91, 3.832, 3.99], [10.41, 3.306, 9.135], [6.663, 8.309, 2.055], [3.736, 1.716, 6.107], [8.165, 7.827, 10.295]], "Si": [[5.184, 7.045, 4.701], [4.133, 9.149, 10.489], [0.809, 0.593, 3.36], [5.369, 5.271, 6.766], [9.912, 1.7, 9.452], [1.669, 8.821, 6.036]]}}, "run_times": ["melt and quench on the learned potential PET-MAD-S 1.6 (with VASP's single points, to correct its pressure), 6 runs (98 to 101 atoms): 6,467 to 7,907 s each on 4 vCPUs (AMD EPYC).", "r²SCAN+rVV10 relaxation in VASP, 6 runs (98 to 101 atoms): 282 to 1,354 s each on 16 vCPUs (AMD EPYC).", "r²SCAN response to a field in VASP, 4 runs (98 to 101 atoms): 1,109 to 1,974 s each on 16 vCPUs (AMD EPYC, Intel Xeon).", "r²SCAN+rVV10 force constants in VASP, 4 runs (98 to 101 atoms): 441 to 805 s each on 16 vCPUs (AMD EPYC, Intel Xeon).", "r²SCAN+rVV10 elastic constants in VASP, 6 runs (98 to 101 atoms): 806 to 1,351 s each on 16 vCPUs (AMD EPYC).", "HSE06 levels in VASP, 4 runs (98 to 101 atoms): 131 to 238 s each on 16 vCPUs (AMD EPYC, Intel Xeon).", "r²SCAN optical spectrum in VASP, 4 runs (98 to 101 atoms): 476 to 1,157 s each on 16 vCPUs (AMD EPYC, Intel Xeon)."]}